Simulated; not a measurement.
{"formula": "PbSe", "space_group": "Fm-3m", "property": "a dopant's or impurity's charge states, levels and formation energy", "of": {"defect": "Mg on Pb's site"}, "series": ["Guests on Pb's site in PbSe (Fm-3m)", "Mg on Pb's site in different crystals"], "results": {"r²SCAN+rVV10": {"method": {"name": "r²SCAN+rVV10 supercell at one k-point, searched from several starting structures in PBEsol, corrected for its size, and set against HSE06's band edges, with the energies of the states that are stable or nearly so from a larger supercell of 128 atoms at four k-points", "program": "VASP 6.6.1 for the supercells and the alignment of the band edges, and our DFT code for the host's permittivities, gap in HSE06 and competing phases, with our own scripts for the search, the relaxations and the size correction", "known_error": "As it's run here, against 16 measured levels of s and p elements on a site (12 in Si or Ge), this method was 0.09 eV off on average, or 7% of the gap (34% at worst), where guessing mid-gap is 31% off. That passed our mark. It gave no value for 2 more. For impurities of all sorts it missed our pass mark in Ge, since it lacked over a fifth of the levels and it often mistook the change from one guest to another: 29 levels were 24% of the gap off on average, and mostly too high. The tests of the method as it's run here weren't blind: the calculation, and our rules for which values count, were refined after results on those cases had been seen, though nothing was fitted to them. Formation energies were checked only for 8 interstitial 3d metals in Si, and were 0.43 eV (16%) from measured ones on average, and mostly too low.", "formation_energies": "They are VASP's, all shifted by under 0.01 eV, which is our DFT code's difference from it on single points at a charge of 0, each with its own elements. That is because VASP's PAW files here are lighter."}, "values": {"host_band_gap_in_HSE06_eV": 0.72, "stable_charges": [0], "transition_levels": [], "formation_energy_with_fermi_level_at_valence_band_top_eV": {"0": 0.41}, "formation_energy_with_fermi_level_in_mid_gap_eV": 0.41, "growth_for_these_energies": {"favours_the_defect": "most", "chemical_potentials_from_elements_at_0_K_eV": {"Mg": -1.61, "Pb": 0.0}, "in_equilibrium_with": ["solid MgSe from the Materials Project"]}}, "bader_charges": {"method": "Bader's partition of r²SCAN+rVV10's density in our DFT code, on VASP's structures and spins, in units of e. They are usually much smaller than formal charges.", "by_the_cell's_charge": {"0": {"guest": 1.67, "atom_that_it_replaces": 0.96, "nearest_neighbours": [{"element": "Se", "count": 6, "mean_charge": -1.07, "in_the_perfect_crystal": -0.96}]}}}, "second_code": {"method": "Our DFT code repeated the stable states in r²SCAN+rVV10 as single points on VASP's structures and spins, with its own PAW files and its own energies of the elements. It then searched each for a lower electronic state, with the spin free and the atoms held. The structures, the band edges, any change in a larger supercell and any hydrogen-like estimate are taken from the first calculation, so those aren't checked.", "formation_energy_from_the_elements_in_mid_gap": {"VASP_eV": -1.21, "dft_eV": -1.21, "difference_as_percent": 0.1}, "search_by_charge": {"0": "It found no state more than 0.05 eV lower."}}}, "HSE06": {"method": {"name": "HSE06 supercell at one k-point, with the atoms relaxed from where r²SCAN+rVV10 left them after a search in PBEsol, and corrected for its size, with r²SCAN+rVV10's changes of energy in a larger supercell of 128 atoms at four k-points", "program": "Our DFT code, after the semilocal runs in VASP 6.6.1, with our own scripts for the search, the relaxations and the size correction", "known_error": "As it's run here, against 18 measured levels of s and p elements on a site (13 in Si or Ge), this method was 0.08 eV off on average, or 9% of the gap (36% at worst), and mostly too high, where guessing mid-gap is 32% off. That passed our mark. For impurities of all sorts it missed our pass mark in Ge, since it lacked over a fifth of the levels and it often mistook the change from one guest to another: 30 levels were 24% of the gap off on average, and mostly too high. The tests of the method as it's run here weren't blind: the calculation, and our rules for which values count, were refined after results on those cases had been seen, though nothing was fitted to them."}, "values": {"host_band_gap_eV": 0.72, "stable_charges": [0], "transition_levels": []}}, "DD-RSH-CAM": {"method": {"name": "DD-RSH-CAM supercell at one k-point, with the atoms relaxed from where r²SCAN+rVV10 left them after a search in PBEsol, and corrected for its size, with r²SCAN+rVV10's changes of energy in a larger supercell of 128 atoms at four k-points", "program": "Our DFT code, after the semilocal runs in VASP 6.6.1, with our own scripts for the search, the relaxations and the size correction", "known_error": "As it's run here, against 16 measured levels of s and p elements on a site (13 in Si or Ge), this method was 0.10 eV off on average, or 10% of the gap (42% at worst), and mostly too high, where guessing mid-gap is 31% off. That passed our mark. It gave no value for 2 more. For impurities of all sorts it missed our pass mark in Ge, since it lacked over a fifth of the levels and it often mistook the change from one guest to another: 30 levels were 23% of the gap off on average, and mostly too high. The tests of the method as it's run here weren't blind: the calculation, and our rules for which values count, were refined after results on those cases had been seen, though nothing was fitted to them."}, "values": {"host_band_gap_eV": 0.54, "stable_charges": [0], "transition_levels": []}}}, "agreement": "The functionals r²SCAN+rVV10, HSE06 and DD-RSH-CAM agree that this defect stays neutral, with no donor or acceptor level. These results aren't independent: the hybrids start from r²SCAN+rVV10's structures and spins, or from each other's, and try no other charge, and r²SCAN+rVV10 takes HSE06's band edges.", "formation_energy_from_the_elements_in_mid_gap": {"about": "The guest comes from its element at 0 K, and any atom that it replaces returns to its own, so no compound limits their chemical potentials. The Fermi level is in the middle of HSE06's gap, and each method has its own lowest charge there. The elements have r²SCAN's structures and magnetic orders in each method, but for weak moments and moves worth under 0.05 eV, and any change that r²SCAN found in a larger supercell is added in each. Unless it's noted otherwise, the r²SCAN and rev-vdW-DF2 values are VASP's, shifted by our DFT code's difference from it on single points in r²SCAN. The HSE06 value comes from the same code and supercells as its levels, with no dispersion forces. The rev-vdW-DF2 value comes from single points in VASP on r²SCAN's structures and spins, at each charge within 0.5 eV of the lowest in r²SCAN. HSE06's and rev-vdW-DF2's formation energies haven't been checked against measurements.", "r²SCAN+rVV10": {"program": "VASP, shifted towards our DFT code", "charge": 0, "energy_eV": -1.21}, "HSE06": {"program": "our DFT code", "charge": 0, "energy_eV": -1.27, "by_charge_with_fermi_level_at_valence_band_top_eV": {"0": -1.27}}, "rev-vdW-DF2": {"program": "VASP, shifted towards our DFT code", "charge": 0, "energy_eV": -1.2}, "agreement": {"on_the_sign": "they agree", "spread_eV": 0.07, "spread_as_percent_of_the_mean_size": 6}}, "explaining_quantities": {"about": "These are for the first supercell, and the charges that came out stable, except those whose energy is only an estimate. Each functional relaxes from the last one's structure, and stops once it's predicted to gain under 8 meV more (16 in r²SCAN, after its first step), so distances may be a few hundredths of an Å off its own minimum, or still the last one's. One k-point can split bonds that should be equal, by as much as 6% for a soft centre in a narrow gap, and so a splitting of that size doesn't show a real distortion. A guest's move off its site may be false too. Orbitals are Kohn–Sham ones at the supercell's one k-point, which misses the band edges, and count from that functional's own valence-band top with no correction for the cell's charge, so they aren't transition levels. The nearest atoms needn't all be bonded.", "host_band_edges_on_r²SCAN+rVV10's_structure_with_the_mean_potentials_aligned": {"r²SCAN+rVV10": {"valence_band_top_eV": 0.0, "conduction_band_bottom_eV": 0.57}, "HSE06": {"valence_band_top_eV": -0.12, "conduction_band_bottom_eV": 0.6}}, "host_static_permittivity_in_r²SCAN_principal_values": [215.4, 215.4, 215.4], "r²SCAN+rVV10": {"moments_and_shares": "within VASP's atomic spheres", "nearest_atoms_of_the_replaced_atom_Å": {"Se": [3.07, 3.07, 3.07, 3.07, 3.07, 3.07]}, "by_charge": {"0": {"no_atom_moved_in_this_functional": true, "nearest_atoms_Å": {"Se": [2.81, 2.82, 2.89, 2.89, 2.9, 2.91]}, "guest_off_its_site_Å": 0.0, "largest_move_of_a_host_atom_Å": 0.26, "the_cell's_moment_μB": 0, "highest_filled_orbital": {"eV": -0.37, "percent_on_the_guest": 0}, "lowest_empty_orbital": {"eV": 0.93, "percent_on_the_guest": 0}}}}, "HSE06": {"moments_and_shares": "Hirshfeld's and Voronoi's, in our DFT code", "nearest_atoms_of_the_replaced_atom_Å": {"Se": [3.07, 3.07, 3.07, 3.07, 3.07, 3.07]}, "by_charge": {"0": {"nearest_atoms_Å": {"Se": [2.79, 2.8, 2.87, 2.88, 2.88, 2.89]}, "guest_off_its_site_Å": 0.0, "largest_move_of_a_host_atom_Å": 0.28, "the_cell's_moment_μB": 0, "highest_filled_orbital": {"eV": -0.43, "percent_on_the_guest": 0}, "lowest_empty_orbital": {"eV": 1.1, "percent_on_the_guest": 0}}}}, "DD-RSH-CAM": {"moments_and_shares": "Hirshfeld's and Voronoi's, in our DFT code", "nearest_atoms_of_the_replaced_atom_Å": {"Se": [3.07, 3.07, 3.07, 3.07, 3.07, 3.07]}, "by_charge": {"0": {"nearest_atoms_Å": {"Se": [2.79, 2.79, 2.87, 2.87, 2.87, 2.88]}, "guest_off_its_site_Å": 0.01, "largest_move_of_a_host_atom_Å": 0.28, "the_cell's_moment_μB": 0, "highest_filled_orbital": {"eV": -0.46, "percent_on_the_guest": 0}, "lowest_empty_orbital": {"eV": 0.92, "percent_on_the_guest": 0}}}}}, "structure": {"host": {"relaxed_in": "r²SCAN+rVV10", "relaxed_by": "our DFT code", "cell": {"a": 6.141}, "sites": [["Pb", "4a", 0, 0, 0], ["Se", "4b", 0.5, 0.5, 0.5]], "starting_structure": "a measured one from the Crystallography Open Database"}, "defect_in_r²SCAN+rVV10": {"supercell_vectors_Å": [[9.211, 0.0, -9.211], [0.0, 9.211, -9.211], [9.211, 9.211, 0.0]], "the_16_nearest_atoms_from_the_guest_by_charge_Å": {"0": [["Se", 0.0, 2.81, 0.01], ["Se", 0.0, -2.82, 0.0], ["Se", -0.01, 0.0, -2.89], ["Se", 2.89, 0.0, 0.01], ["Se", -2.9, 0.0, -0.01], ["Se", 0.01, 0.0, 2.91], ["Pb", 3.03, 0.0, -3.04], ["Pb", -3.04, 0.0, 3.03], ["Pb", 3.03, -3.05, 0.0], ["Pb", -0.01, 3.05, -3.03], ["Pb", 0.0, -3.06, 3.03], ["Pb", 0.0, 3.06, 3.03], ["Pb", 3.03, 3.06, 0.01], ["Pb", -3.04, 3.05, -0.01], ["Pb", -0.01, -3.06, -3.05], ["Pb", -3.05, -3.06, -0.01]]}}}, "notes": {"on all the methods": ["Charges from +2 to −2 were calculated, in a supercell of 54 atoms whose images lie 13.0 Å apart. There, at one mean-value k-point, away from Γ, VASP relaxed 20 defect structures with PBEsol, and then, with r²SCAN+rVV10, the best at each charge that the defect held. A relaxation stops, often at its first step in the second functional, once it is predicted to gain under 4 meV more in the first or 8 meV in the second (16 after its first step), and that gain is counted. One that runs out of steps may have up to 50 meV left. The size correction (after Kumagai and Oba) uses a static permittivity of over 200. Of the structures in PBEsol, 4 began from random distortions, at a charge of 0. Where PBEsol left other forms near the best there, the lowest few were relaxed in r²SCAN+rVV10 too. That stage found no clearly lower state that is counted. Since the first supercell's size can decide between close structures, one more of them, at a charge of 0, was relaxed in r²SCAN+rVV10 in a larger one too. No clearly lower state came of that.", "An electron that might trap itself beside it wasn't sought.", "Only the nearest neighbours are listed, so longer bonds may be left out.", "Every value leaves out spin–orbit coupling, which in r²SCAN+rVV10 narrows the host's gap by 0.54 eV (95%).", "The host was relaxed with its symmetry kept. On a coarser k-mesh that both codes took, VASP's gap with the supercell's PAW files differs from our DFT code's in HSE06 by +0.020 eV (+2.7%), and in DD-RSH-CAM by +0.061 eV (+11.4%). The conduction-band bottom is set by our DFT code's gap, so depths below it from VASP's cells would change by as much against VASP's own.", "DD-RSH-CAM's share of exact exchange comes from the electronic permittivity in r²SCAN, and wasn't made self-consistent. Fitted to the screening in the random-phase approximation on r²SCAN's bands, its inverse range is 1.19 Å⁻¹.", "Spin–orbit coupling closes the host's gap in r²SCAN, or nearly does, and may invert its bands, so that gap's change may understate how far the edges move.", "The search can still miss a lower structure. In 91 settled defects of a random sample, twelve further random starting structures at each charge that they held lowered the least energy at some Fermi level by over 0.1 eV in 11, in r²SCAN's first supercell. The median of those falls was 0.4 eV (17% of the gap), and the largest 1.9 eV. Counting unstable charges too, 27 of 424 states fell by over 0.1 eV. This record's values include no such further random structures.", "To scale any error here, 0.1 eV is 14% of this crystal's gap in HSE06. The tests and other runs of ours that the methods' notes cite mostly used earlier builds of the programs."], "on r²SCAN+rVV10": ["Aligned by the mean electrostatic potential, HSE06's valence-band top lies 0.12 eV below r²SCAN+rVV10's, and its conduction-band bottom 0.03 eV above r²SCAN+rVV10's, whose gap is 0.57 eV with the supercell's settings. Unless it is said below, a deep level stays put while those edges move, so its depth changes by that edge's shift.", "With r²SCAN+rVV10, VASP also relaxed the states that are stable or nearly so in a larger supercell, of 128 atoms whose images lie 17.4 Å apart, and corrected them likewise. That changed their energies by +0.09 eV at 0. In that cell they and the perfect crystal were last relaxed with four k-points in place of one, which by itself changed their energies by up to 0.02 eV. The results include those changes, while the structures are the first cell's. Any other charge takes the change of the nearest one that was repeated. Counting from the valence-band top, the first cell alone gave no level in the gap.", "The defect is neutral at every Fermi level, with no level in the gap.", "At a charge of 0, it has 6 Se at 2.81 to 2.91 Å, where Pb had 6 Se at 3.07 Å.", "With the Fermi level at the valence-band top, the formation energy is 2.08 eV at a charge of +2. By these runs that charge is never stable, and in a larger cell the defect may not keep it.", "The chemical potentials rest on energies at 0 K in r²SCAN+rVV10, by our DFT code, of the elements, the host and any competing phases, each relaxed within its symmetry and searched for lower magnetic states in small cells. Those phases were picked from lists of known and predicted crystals by earlier calculations and learned potentials' estimates, so one may have been missed. Unmeasured cells that seem to be only the host with a little of the guest weren't counted.", "The formation energy depends only on the difference between the two chemical potentials, and other pairs may give the same."], "on HSE06": ["Our DFT code then relaxed the perfect cell and two of the defect's structures in HSE06, on the same lattice but without dispersion forces. The perfect cell's atoms hardly moved. The valence-band top is the perfect cell's highest level, moved by HSE06's step from its k-point to the true top, and the gap of 0.7 eV is HSE06's by our DFT code.", "At each structure's end our DFT code searched for a lower electronic state, with the net spin free. The atoms were held in that search, so it can miss a state that is lower only once they have moved. For the states that count it found none more than 0.03 eV lower.", "With r²SCAN+rVV10, VASP also relaxed the states that are stable or nearly so in a larger supercell, of 128 atoms whose images lie 17.4 Å apart, and corrected them likewise. That changed their energies by +0.09 eV at 0. In that cell they and the perfect crystal were last relaxed with four k-points in place of one, which by itself changed their energies by up to 0.02 eV. HSE06 wasn't run in that cell, and its energies at those charges are given the same changes. Any other charge takes the change of the nearest one that was repeated.", "The defect is neutral at every Fermi level, with no level found in the gap. No positive state was found to be stable in the gap. No negative state was found to be stable in the gap.", "Counting from the valence-band top, the study from r²SCAN+rVV10's energies, in the same gap, has no level in the gap.", "At a charge of 0, it has 6 Se at 2.79 to 2.89 Å, where Pb had 6 Se at 3.07 Å.", "The defect's own relaxation in HSE06 gained 0.02 eV at +2 and 0.01 eV at 0."], "on DD-RSH-CAM": ["Our DFT code then relaxed the perfect cell and two of the defect's structures in DD-RSH-CAM, on the same lattice but without dispersion forces. The perfect cell's atoms hardly moved. The valence-band top is the perfect cell's highest level, moved by DD-RSH-CAM's step from its k-point to the true top, and the gap of 0.5 eV is DD-RSH-CAM's by our DFT code. DD-RSH-CAM's share of exact exchange falls from 100% at short range to 6% at long range, which is the inverse of the crystal's electronic permittivity, and is half way between at 0.4 Å.", "At each structure's end our DFT code searched for a lower electronic state, with the net spin free. The atoms were held in that search, so it can miss a state that is lower only once they have moved. For the states that count it found none more than 0.03 eV lower.", "With r²SCAN+rVV10, VASP also relaxed the states that are stable or nearly so in a larger supercell, of 128 atoms whose images lie 17.4 Å apart, and corrected them likewise. That changed their energies by +0.09 eV at 0. In that cell they and the perfect crystal were last relaxed with four k-points in place of one, which by itself changed their energies by up to 0.02 eV. DD-RSH-CAM wasn't run in that cell, and its energies at those charges are given the same changes. Any other charge takes the change of the nearest one that was repeated.", "The defect is neutral at every Fermi level, with no level found in the gap. No positive state was found to be stable in the gap. No negative state was found to be stable in the gap.", "Counting from the valence-band top, the study from r²SCAN+rVV10's energies, in HSE06's gap of 0.7 eV, has no level in the gap.", "At a charge of 0, it has 6 Se at 2.79 to 2.88 Å, where Pb had 6 Se at 3.07 Å.", "The defect's own relaxation in DD-RSH-CAM gained 0.01 eV at +2 and 0.01 eV at 0."]}, "run_times": ["HSE06 single point, with a search for lower states, in our DFT code (54 atoms): 208 s on 8 vCPUs (AMD EPYC).", "HSE06 relaxation, with a search for lower states, in our DFT code, 3 runs (54 atoms): 107 to 650 s each on 8 vCPUs (AMD EPYC, Intel Xeon).", "HSE06 band edges of the host in our DFT code (2 atoms): 6 s on 16 vCPUs (AMD EPYC).", "DD-RSH-CAM single point, with a search for lower states, in our DFT code (54 atoms): 393 s on 8 vCPUs (AMD EPYC).", "DD-RSH-CAM relaxation, with a search for lower states, in our DFT code, 3 runs (54 atoms): 129 to 1,039 s each on 8 vCPUs (AMD EPYC, Intel Xeon).", "DD-RSH-CAM band edges of the host in our DFT code (2 atoms): 6 s on 16 vCPUs (AMD EPYC).", "HSE06 single point of a reference in our DFT code, 2 runs (1 to 2 atoms): 15 to 17 s each on 8 vCPUs (AMD EPYC).", "r²SCAN+rVV10 single point, with a search for lower states, in our DFT code, 2 runs (54 atoms): 60 to 206 s each on 8 vCPUs (AMD EPYC, Intel Xeon).", "r²SCAN+rVV10 single point of a reference in our DFT code, 2 runs (1 to 2 atoms): 4 to 5 s each on 8 vCPUs (AMD EPYC, Intel Xeon)."]}